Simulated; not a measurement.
{"formula": "In3NpCl7", "space_group": "Cm", "property": "magnetic ground state among collinear orders", "method": {"name": "r²SCAN+U (U = 1 eV on Np)", "program": "dft", "known_error": "Our tests don't give its error for the magnetic order of a compound of Np or Pu, and it can choose the wrong order, or give one to a crystal that really has none."}, "notes": ["The moments are spins alone, and a site's is that within a sphere whose radius is about 0.4 of its atom's shortest bond.", "The values with spin–orbit coupling rest on a further run, with no atom moved and the spins started along c. All the others leave it out. A small change in an actinide's spin doesn't show that the coupling matters little.", "The moments on neptunium are the spins alone, without the orbital moment, which opposes the spin and is usually as large or larger. The real moments on neptunium, and their order, may be quite different, or they may vanish."], "caution": "Some of these results are doubtful; see the notes after them.", "structure": {"cell": {"a": 10.112, "b": 9.648, "c": 7.782, "beta": 114.85}, "sites": [["In", "2a", 0, 0, 0], ["In", "4b", 0.0034, 0.2434, 0.5595], ["Np", "2a", 0.5702, 0, 0.1057], ["Cl", "2a", 0.4135, 0, 0.3097], ["Cl", "2a", 0.6565, 0, 0.8203], ["Cl", "2a", 0.8856, 0, 0.2665], ["Cl", "4b", 0.1676, 0.2658, 0.3135], ["Cl", "4b", 0.38, 0.1818, 0.8858]], "relaxed_in": "r²SCAN+U (U = 1 eV on Np)", "starting_structure": "a calculated one from the Alexandria database"}, "values": {"magnetic_order": "ferromagnetic", "kind_of_order_is_decided_in_this_method": false, "net_moment_μB_per_formula_unit": 3.0, "magnetisation_T": 0.1, "site_moments_μB": {"Np": 2.91}, "with_spin_orbit": {"sizes_of_spin_moments_μB": {"Np": 2.76}, "net_spin_moment_μB_per_formula_unit": 2.87}, "without_it_on_the_same_k_points": {"sizes_of_spin_moments_μB": {"Np": 2.91}, "net_spin_moment_μB_per_formula_unit": 3.0}, "list_of_orders": [{"order": "parallel spins", "energy_meV_per_magnetic_atom": 0}, {"order": "spins opposed in all of the Np–Np pairs at 6.99 Å and all at 7.78 Å", "energy_meV_per_magnetic_atom": 0.1}, {"order": "spins opposed in half of the Np–Np pairs at 6.99 Å and all at 7.78 Å", "energy_meV_per_magnetic_atom": 0.2}, {"order": "spins opposed in half of the Np–Np pairs at 6.99 Å and none at 7.78 Å", "energy_meV_per_magnetic_atom": 0.2}]}, "ground_state": {"method": "r²SCAN+U", "program": "dft", "energy_above_hull_meV_per_atom": 110}, "notes_on_the_results": {"notes": ["By their coarse meshes of k-points, the list's energies can be several meV off.", "The lowest orders that were compared lie within 1 meV per magnetic atom of each other, so in this method the crystal would order only below about 10 K, if at all, unless other pairs of spins couple more strongly.", "The crystal's relaxation moved far from the starting structure.", "The magnetic order is undecided, since the lowest states are too close to rank with confidence. One of them has opposed spins and no net moment, and the values are for another.", "This is the lowest state found from 11 collinear starts. The list's distances and energies, per Np, are from rougher runs with fewer k-points, on the structure relaxed from parallel spins. With the full k-points, and relaxed only where that promised a gain, the best other state lies 0.2 meV per Np higher. The gap depends on the order: in r²SCAN+U and on the same k-points, another state, with opposed spins and no net moment, has a gap that is 0.11 eV wider. The list leaves out further states, from +0.2 up.", "The electrons with a U may settle in several states, and this is the lowest that a search found in this cell."]}}